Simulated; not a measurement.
{"material": "amorphous Ti₀.₈La₀.₂O₁.₉ on GaN", "family": "amorphous insulators on GaN and silicon carbide", "design": {"channel": "GaN", "host": "Ti", "guest": "La", "share": 0.2, "nitrogen": 0}, "what": "one periodic stack of amorphous Ti₀.₈La₀.₂O₁.₉ and GaN(0001), with two interfaces", "formula": "Ga120La8Ti32H18N120O85", "method": "Quenched from the melt with the learned potential PET-MAD, and partly relaxed in r²SCAN with the channel's inner planes held. The barriers use this stack's line-up, HSE06 edges for the channel, and dielectric-dependent PBE0 edges for the vibrating glass. The channel is two mirrored halves, whose backs are capped with hydrogen and face each other across a gap.", "check_against_measurements": {"summary": "Barriers for holes were compared with 18 photoemission values from three groups, mostly of simple oxides on GaN. A change of insulator within one group's values was 0.63 eV off, against 1.03 eV for predicting no change, but among the metal oxides alone it was hardly better than predicting no change. Barriers for electrons failed the same check (1.6 eV off, no better than no change), and oxynitrides, the interface's own dipole and the other properties are unchecked.", "properties": {"barrier for holes": {"bar": "missed, with an error in a change of 0.63 eV, where 0.5 was allowed and predicting no change gives 1.03", "least_change_taken_as_resolved": "0.65 eV"}}, "failed": {"barrier for electrons": "an error in a change of 1.63 eV, against a bar of 0.50 and 1.60 for predicting no change"}}, "known_limit": "Against 12 measured cases on GaN and SiC, ten of this method's conduction edges were within about 0.8 eV, as often high as low. MgO's was about 3 eV too low, and that of an oxide of Al and Ti 1.5 eV too high. So a change in the barrier for electrons between insulators was no better than predicting none.", "caveats": ["By our own rule, a cell is partly crystallised if its cations' strongest Bragg peak is over half a perfect crystal's. Glassy ones have 0.15 to 0.4 of it, and some lie between.", "The hybrid's gaps of these glasses can miss those of real films by about 2 eV either way. Silica's is 9.9 eV against a measured 8.9 (Afanas'ev and Stesmans, 2000), and MgO's barriers on GaN are 2.3 eV for holes and 0.1 for electrons, against a measured 1.2 and 2.8 (Supardan and colleagues, 2019)."], "against_photoemission": "This very pair wasn't compared. In the check's TiO₂ on GaN, the insulator's conduction edge over the channel's valence edge is 0.53 eV above one group's measured value, and the barrier for holes is 0.34 eV above one group's measured value. This design may miss by another amount.", "quench_ps": 14.1, "partly_crystallised": false, "strongest_bragg_peak_of_the_cations": 0.259, "barriers_ev": {"electrons": 0.909, "holes": 0.767}, "r2scan_gap_at_one_k_point_ev": 2.409, "largest_force_left_ev_angstrom": 0.121, "structure_from_learned_potential": {"lattice_angstrom": [[9.567, 5.524, 0.0], [-9.567, 5.524, 0.0], [0.0, 0.0, 45.727]], "sites_fractional": [["Ga", 0.0028, 0.5006, 0.6147], ["Ga", 0.1623, 0.8313, 0.6111], ["Ga", 0.0029, 0.0013, 0.6095], ["Ga", 0.1673, 0.3336, 0.6149], ["Ga", 0.3321, 0.6674, 0.6134], ["Ga", 0.3334, 0.1683, 0.612], ["Ga", 0.5024, 0.4994, 0.6133], ["Ga", 0.6677, 0.8306, 0.6121], ["Ga", 0.4965, 0.9964, 0.6142], ["Ga", 0.6621, 0.3264, 0.6154], ["Ga", 0.8343, 0.6669, 0.6149], ["Ga", 0.8334, 0.1646, 0.6157], ["N", 0.1658, 0.6655, 0.5987], ["N", 0.3317, 0.9998, 0.5996], ["N", 0.1689, 0.171, 0.5983], ["N", 0.3348, 0.5, 0.6006], ["N", 0.5004, 0.832, 0.5999], ["N", 0.5024, 0.3336, 0.5992], ["N", 0.6673, 0.6642, 0.5991], ["N", 0.8325, 0.0006, 0.5989], ["N", 0.6665, 0.1632, 0.6007], ["N", 0.8317, 0.4958, 0.602], ["N", 0.9955, 0.8308, 0.5979], ["N", 0.9988, 0.3308, 0.6007], ["Ga", 0.1663, 0.6658, 0.5565], ["Ga", 0.3335, 0.0002, 0.5567], ["Ga", 0.1675, 0.1683, 0.5561], ["Ga", 0.3335, 0.4998, 0.5573], ["Ga", 0.5, 0.8332, 0.5569], ["Ga", 0.501, 0.3338, 0.5567], ["Ga", 0.6671, 0.6662, 0.5567], ["Ga", 0.8327, 0.0007, 0.5565], ["Ga", 0.6671, 0.1664, 0.5576], ["Ga", 0.8331, 0.4993, 0.558], ["Ga", 0.9987, 0.8323, 0.5559], ["Ga", 0.9997, 0.3325, 0.5576], ["N", 0.0, 0.5, 0.5428], ["N", 0.1667, 0.8333, 0.5428], ["N", 0.0, 0.0, 0.5428], ["N", 0.1667, 0.3333, 0.5428], ["N", 0.3333, 0.6667, 0.5428], ["N", 0.3333, 0.1667, 0.5428], ["N", 0.5, 0.5, 0.5428], ["N", 0.6667, 0.8333, 0.5428], ["N", 0.5, 0.0, 0.5428], ["N", 0.6667, 0.3333, 0.5428], ["N", 0.8333, 0.6667, 0.5428], ["N", 0.8333, 0.1667, 0.5428], ["Ga", 0.0, 0.5, 0.5], ["Ga", 0.1667, 0.8333, 0.5], ["Ga", 0.0, 0.0, 0.5], ["Ga", 0.1667, 0.3333, 0.5], ["Ga", 0.3333, 0.6667, 0.5], ["Ga", 0.3333, 0.1667, 0.5], ["Ga", 0.5, 0.5, 0.5], ["Ga", 0.6667, 0.8333, 0.5], ["Ga", 0.5, 0.0, 0.5], ["Ga", 0.6667, 0.3333, 0.5], ["Ga", 0.8333, 0.6667, 0.5], ["Ga", 0.8333, 0.1667, 0.5], ["N", 0.1667, 0.6667, 0.486], ["N", 0.3333, 1.0, 0.486], ["N", 0.1667, 0.1667, 0.486], ["N", 0.3333, 0.5, 0.486], ["N", 0.5, 0.8333, 0.486], ["N", 0.5, 0.3333, 0.486], ["N", 0.6667, 0.6667, 0.486], ["N", 0.8333, 1.0, 0.486], ["N", 0.6667, 0.1667, 0.486], ["N", 0.8333, 0.5, 0.486], ["N", 0.0, 0.8333, 0.486], ["N", 1.0, 0.3333, 0.486], ["Ga", 0.1667, 0.6667, 0.4432], ["Ga", 0.3333, 1.0, 0.4432], ["Ga", 0.1667, 0.1667, 0.4432], ["Ga", 0.3333, 0.5, 0.4432], ["Ga", 0.5, 0.8333, 0.4432], ["Ga", 0.5, 0.3333, 0.4432], ["Ga", 0.6667, 0.6667, 0.4432], ["Ga", 0.8333, 1.0, 0.4432], ["Ga", 0.6667, 0.1667, 0.4432], ["Ga", 0.8333, 0.5, 0.4432], ["Ga", 0.0, 0.8333, 0.4432], ["Ga", 1.0, 0.3333, 0.4432], ["N", 0.0, 0.5, 0.4292], ["N", 0.1667, 0.8333, 0.4292], ["N", 0.0, 0.0, 0.4292], ["N", 0.1667, 0.3333, 0.4292], ["N", 0.3333, 0.6667, 0.4292], ["N", 0.3333, 0.1667, 0.4292], ["N", 0.5, 0.5, 0.4292], ["N", 0.6667, 0.8333, 0.4292], ["N", 0.5, 0.0, 0.4292], ["N", 0.6667, 0.3333, 0.4292], ["N", 0.8333, 0.6667, 0.4292], ["N", 0.8333, 0.1667, 0.4292], ["Ga", 0.0, 0.5, 0.3864], ["Ga", 0.1667, 0.8333, 0.3864], ["Ga", 0.0, 0.0, 0.3864], ["Ga", 0.1667, 0.3333, 0.3864], ["Ga", 0.3333, 0.6667, 0.3864], ["Ga", 0.3333, 0.1667, 0.3864], ["Ga", 0.5, 0.5, 0.3864], ["Ga", 0.6667, 0.8333, 0.3864], ["Ga", 0.5, 0.0, 0.3864], ["Ga", 0.6667, 0.3333, 0.3864], ["Ga", 0.8333, 0.6667, 0.3864], ["Ga", 0.8333, 0.1667, 0.3864], ["N", 0.1667, 0.6667, 0.3724], ["N", 0.3333, 1.0, 0.3724], ["N", 0.1667, 0.1667, 0.3724], ["N", 0.3333, 0.5, 0.3724], ["N", 0.5, 0.8333, 0.3724], ["N", 0.5, 0.3333, 0.3724], ["N", 0.6667, 0.6667, 0.3724], ["N", 0.8333, 1.0, 0.3724], ["N", 0.6667, 0.1667, 0.3724], ["N", 0.8333, 0.5, 0.3724], ["N", 0.0, 0.8333, 0.3724], ["N", 1.0, 0.3333, 0.3724], ["H", 0.3333, 1.0, 0.3501], ["H", 0.1667, 0.1667, 0.3501], ["H", 0.3333, 0.5, 0.3501], ["H", 0.5, 0.8333, 0.3501], ["H", 0.6667, 0.6667, 0.3501], ["H", 0.6667, 0.1667, 0.3501], ["H", 0.8333, 0.5, 0.3501], ["H", 0.0, 0.8333, 0.3501], ["H", 1.0, 0.3333, 0.3501], ["Ga", 0.0001, 0.4957, 0.0026], ["Ga", 0.1652, 0.8329, 0.9977], ["Ga", 0.9933, 0.9959, 0.0033], ["Ga", 0.1628, 0.333, 0.0017], ["Ga", 0.3267, 0.6623, 0.9984], ["Ga", 0.3297, 0.1657, 0.9997], ["Ga", 0.4981, 0.5034, 0.9982], ["Ga", 0.6616, 0.8329, 0.0009], ["Ga", 0.4968, 0.9998, 0.9984], ["Ga", 0.6605, 0.3278, 0.0015], ["Ga", 0.8323, 0.6636, 0.0036], ["Ga", 0.8288, 0.1621, 0.0011], ["N", 0.1644, 0.6665, 0.0135], ["N", 0.331, 0.9999, 0.0129], ["N", 0.1639, 0.1653, 0.0146], ["N", 0.3309, 0.4992, 0.0139], ["N", 0.4918, 0.8301, 0.0132], ["N", 0.4958, 0.3349, 0.0129], ["N", 0.6649, 0.6663, 0.0141], ["N", 0.8277, 0.996, 0.0158], ["N", 0.6618, 0.1637, 0.0146], ["N", 0.8307, 0.4942, 0.0149], ["N", 0.0004, 0.8314, 0.0145], ["N", 0.9952, 0.328, 0.0152], ["Ga", 0.1674, 0.6676, 0.0565], ["Ga", 0.3334, 0.9999, 0.056], ["Ga", 0.1671, 0.1669, 0.0571], ["Ga", 0.3336, 0.5006, 0.0565], ["Ga", 0.4985, 0.8331, 0.0562], ["Ga", 0.4992, 0.3339, 0.0563], ["Ga", 0.6658, 0.6666, 0.0569], ["Ga", 0.8323, 0.9995, 0.0577], ["Ga", 0.6657, 0.1658, 0.0569], ["Ga", 0.833, 0.4986, 0.0575], ["Ga", 0.0013, 0.8333, 0.0572], ["Ga", 0.9992, 0.3321, 0.0575], ["N", 0.0, 0.5, 0.0708], ["N", 0.1667, 0.8333, 0.0708], ["N", 0.0, 0.0, 0.0708], ["N", 0.1667, 0.3333, 0.0708], ["N", 0.3333, 0.6667, 0.0708], ["N", 0.3333, 0.1667, 0.0708], ["N", 0.5, 0.5, 0.0708], ["N", 0.6667, 0.8333, 0.0708], ["N", 0.5, 0.0, 0.0708], ["N", 0.6667, 0.3333, 0.0708], ["N", 0.8333, 0.6667, 0.0708], ["N", 0.8333, 0.1667, 0.0708], ["Ga", 0.0, 0.5, 0.1136], ["Ga", 0.1667, 0.8333, 0.1136], ["Ga", 0.0, 0.0, 0.1136], ["Ga", 0.1667, 0.3333, 0.1136], ["Ga", 0.3333, 0.6667, 0.1136], ["Ga", 0.3333, 0.1667, 0.1136], ["Ga", 0.5, 0.5, 0.1136], ["Ga", 0.6667, 0.8333, 0.1136], ["Ga", 0.5, 0.0, 0.1136], ["Ga", 0.6667, 0.3333, 0.1136], ["Ga", 0.8333, 0.6667, 0.1136], ["Ga", 0.8333, 0.1667, 0.1136], ["N", 0.1667, 0.6667, 0.1276], ["N", 0.3333, 1.0, 0.1276], ["N", 0.1667, 0.1667, 0.1276], ["N", 0.3333, 0.5, 0.1276], ["N", 0.5, 0.8333, 0.1276], ["N", 0.5, 0.3333, 0.1276], ["N", 0.6667, 0.6667, 0.1276], ["N", 0.8333, 1.0, 0.1276], ["N", 0.6667, 0.1667, 0.1276], ["N", 0.8333, 0.5, 0.1276], ["N", 0.0, 0.8333, 0.1276], ["N", 1.0, 0.3333, 0.1276], ["Ga", 0.1667, 0.6667, 0.1704], ["Ga", 0.3333, 1.0, 0.1704], ["Ga", 0.1667, 0.1667, 0.1704], ["Ga", 0.3333, 0.5, 0.1704], ["Ga", 0.5, 0.8333, 0.1704], ["Ga", 0.5, 0.3333, 0.1704], ["Ga", 0.6667, 0.6667, 0.1704], ["Ga", 0.8333, 1.0, 0.1704], ["Ga", 0.6667, 0.1667, 0.1704], ["Ga", 0.8333, 0.5, 0.1704], ["Ga", 0.0, 0.8333, 0.1704], ["Ga", 1.0, 0.3333, 0.1704], ["N", 0.0, 0.5, 0.1844], ["N", 0.1667, 0.8333, 0.1844], ["N", 0.0, 0.0, 0.1844], ["N", 0.1667, 0.3333, 0.1844], ["N", 0.3333, 0.6667, 0.1844], ["N", 0.3333, 0.1667, 0.1844], ["N", 0.5, 0.5, 0.1844], ["N", 0.6667, 0.8333, 0.1844], ["N", 0.5, 0.0, 0.1844], ["N", 0.6667, 0.3333, 0.1844], ["N", 0.8333, 0.6667, 0.1844], ["N", 0.8333, 0.1667, 0.1844], ["Ga", 0.0, 0.5, 0.2272], ["Ga", 0.1667, 0.8333, 0.2272], ["Ga", 0.0, 0.0, 0.2272], ["Ga", 0.1667, 0.3333, 0.2272], ["Ga", 0.3333, 0.6667, 0.2272], ["Ga", 0.3333, 0.1667, 0.2272], ["Ga", 0.5, 0.5, 0.2272], ["Ga", 0.6667, 0.8333, 0.2272], ["Ga", 0.5, 0.0, 0.2272], ["Ga", 0.6667, 0.3333, 0.2272], ["Ga", 0.8333, 0.6667, 0.2272], ["Ga", 0.8333, 0.1667, 0.2272], ["N", 0.1667, 0.6667, 0.2412], ["N", 0.3333, 1.0, 0.2412], ["N", 0.1667, 0.1667, 0.2412], ["N", 0.3333, 0.5, 0.2412], ["N", 0.5, 0.8333, 0.2412], ["N", 0.5, 0.3333, 0.2412], ["N", 0.6667, 0.6667, 0.2412], ["N", 0.8333, 1.0, 0.2412], ["N", 0.6667, 0.1667, 0.2412], ["N", 0.8333, 0.5, 0.2412], ["N", 0.0, 0.8333, 0.2412], ["N", 1.0, 0.3333, 0.2412], ["H", 0.3333, 1.0, 0.2635], ["H", 0.1667, 0.1667, 0.2635], ["H", 0.3333, 0.5, 0.2635], ["H", 0.5, 0.8333, 0.2635], ["H", 0.6667, 0.6667, 0.2635], ["H", 0.6667, 0.1667, 0.2635], ["H", 0.8333, 0.5, 0.2635], ["H", 0.0, 0.8333, 0.2635], ["H", 1.0, 0.3333, 0.2635], ["Ti", 0.1828, 0.1796, 0.6777], ["O", 0.6825, 0.1507, 0.9122], ["Ti", 0.6251, 0.5257, 0.8743], ["O", 0.0521, 0.9712, 0.7531], ["Ti", 0.6814, 0.6329, 0.6792], ["O", 0.0121, 0.1339, 0.698], ["O", 0.6563, 0.1245, 0.8132], ["La", 0.2855, 0.6718, 0.7699], ["O", 0.6514, 0.838, 0.9607], ["O", 0.9162, 0.1765, 0.7461], ["O", 0.7068, 0.9445, 0.8016], ["O", 0.7653, 0.8562, 0.7489], ["Ti", 0.5747, 0.8052, 0.8774], ["Ti", 0.8424, 0.1786, 0.8922], ["Ti", 0.5657, 0.9872, 0.7835], ["Ti", 0.0593, 0.8361, 0.7932], ["Ti", 0.0323, 0.3382, 0.7654], ["O", 0.7275, 0.8531, 0.8534], ["Ti", 0.74, 0.0388, 0.8371], ["O", 0.5705, 0.5176, 0.7646], ["O", 0.2361, 0.8568, 0.6996], ["O", 0.2044, 0.3981, 0.857], ["O", 0.7975, 0.1234, 0.9623], ["O", 0.831, 0.6686, 0.6554], ["O", 0.4384, 0.609, 0.7961], ["O", 0.2147, 0.1574, 0.8562], ["O", 0.8864, 0.8519, 0.6963], ["O", 0.5796, 0.9645, 0.8619], ["O", 0.8278, 0.5072, 0.9113], ["O", 0.0175, 0.028, 0.6495], ["O", 0.9917, 0.0034, 0.9629], ["O", 0.5027, 0.8089, 0.915], ["Ti", 0.5855, 0.1264, 0.6819], ["O", 0.9174, 0.1174, 0.8583], ["Ti", 0.2571, 0.3103, 0.8854], ["O", 0.5171, 0.8295, 0.7567], ["O", 0.3002, 0.6255, 0.9578], ["O", 0.0054, 0.4881, 0.7589], ["Ti", 0.8495, 0.9806, 0.6688], ["O", 0.8414, 0.6453, 0.9632], ["La", 0.6383, 0.3455, 0.7543], ["O", 0.0349, 0.4997, 0.6543], ["O", 0.5972, 0.6498, 0.9016], ["Ti", 0.1409, 0.1593, 0.948], ["O", 0.0435, 0.3867, 0.7063], ["O", 0.2222, 0.4136, 0.761], ["O", 0.9791, 0.4986, 0.8525], ["O", 0.1968, 0.5404, 0.8165], ["O", 0.3176, 0.6675, 0.6536], ["O", 0.9817, 0.2909, 0.8037], ["Ti", 0.3141, 0.1775, 0.8233], ["Ti", 0.8338, 0.4865, 0.9486], ["O", 0.1411, 0.3153, 0.9611], ["Ti", 0.9265, 0.9746, 0.7299], ["O", 0.2725, 0.6407, 0.7066], ["O", 0.3921, 0.2549, 0.7642], ["O", 0.3321, 0.2053, 0.6514], ["La", 0.9763, 0.9372, 0.8634], ["Ti", 0.4405, 0.6264, 0.9332], ["O", 0.5044, 0.5454, 0.9587], ["O", 0.3088, 0.1721, 0.9587], ["O", 0.3408, 0.3553, 0.8128], ["O", 0.3309, 0.3028, 0.7006], ["Ti", 0.3519, 0.8051, 0.6847], ["La", 0.3246, 0.8758, 0.8476], ["O", 0.6121, 0.274, 0.6551], ["O", 0.8889, 0.674, 0.7703], ["O", 0.4757, 0.9792, 0.6542], ["Ti", 0.6502, 0.2706, 0.8358], ["O", 0.1022, 0.7808, 0.8725], ["Ti", 0.1662, 0.4982, 0.6758], ["O", 0.546, 0.5544, 0.8434], ["Ti", 0.9942, 0.6443, 0.745], ["La", 0.8071, 0.7983, 0.9324], ["O", 0.7034, 0.8281, 0.6521], ["Ti", 0.6166, 0.8456, 0.7231], ["Ti", 0.1668, 0.8347, 0.9187], ["O", 0.9319, 0.8504, 0.8161], ["O", 0.4031, 0.8758, 0.801], ["Ti", 0.3681, 0.5416, 0.8318], ["O", 0.1581, 0.7921, 0.7571], ["O", 0.1207, 0.8108, 0.6498], ["O", 0.8226, 0.1345, 0.6569], ["O", 0.5122, 0.0181, 0.958], ["O", 0.5351, 0.1022, 0.7598], ["O", 0.1774, 0.8357, 0.9579], ["O", 0.126, 0.7551, 0.8145], ["Ti", 0.9574, 0.6071, 0.8786], ["O", 0.1317, 0.1711, 0.9089], ["O", 0.6369, 0.4745, 0.7011], ["Ti", 0.0555, 0.4003, 0.8364], ["O", 0.7375, 0.2325, 0.7069], ["O", 0.3266, 0.972, 0.9026], ["O", 0.4503, 0.1475, 0.8381], ["O", 0.4774, 0.1757, 0.7025], ["O", 0.7683, 0.9985, 0.7053], ["O", 0.788, 0.9926, 0.9084], ["Ti", 0.8948, 0.2172, 0.7061], ["Ti", 0.1249, 0.4859, 0.9301], ["O", 0.6661, 0.3411, 0.9604], ["O", 0.8206, 0.6581, 0.87], ["O", 0.9927, 0.3363, 0.9087], ["O", 0.6817, 0.3786, 0.8056], ["O", 0.157, 0.0196, 0.6957], ["O", 0.5128, 0.9297, 0.7046], ["O", 0.1781, 0.3482, 0.6563], ["O", 0.4099, 0.6935, 0.8565], ["O", 0.9687, 0.6648, 0.7075], ["O", 0.5821, 0.6949, 0.7033], ["La", 0.2922, 0.0346, 0.7384], ["O", 0.1091, 0.6281, 0.9123], ["Ti", 0.0529, 0.8246, 0.6833], ["Ti", 0.4862, 0.3317, 0.6791], ["Ti", 0.3892, 0.4124, 0.7735], ["O", 0.5353, 0.5013, 0.6541], ["O", 0.2136, 0.0231, 0.8025], ["O", 0.6416, 0.37, 0.8691], ["Ti", 0.6575, 0.0023, 0.9399], ["La", 0.7054, 0.7283, 0.7954], ["O", 0.9894, 0.4747, 0.9615], ["La", 0.4962, 0.1887, 0.92], ["O", 0.0264, 0.8757, 0.9139], ["O", 0.2839, 0.4838, 0.9125], ["O", 0.4313, 0.3607, 0.8939], ["O", 0.7876, 0.2338, 0.8576]]}, "structure_after_r2scan": {"lattice_angstrom": [[9.567, 5.524, 0.0], [-9.567, 5.524, 0.0], [0.0, 0.0, 45.727]], "sites_fractional": [["Ga", 0.0052, 0.5018, 0.6144], ["Ga", 0.1674, 0.8321, 0.6128], ["Ga", 0.007, 0.0025, 0.6094], ["Ga", 0.1705, 0.3357, 0.6143], ["Ga", 0.3348, 0.6683, 0.613], ["Ga", 0.3364, 0.1703, 0.6119], ["Ga", 0.507, 0.5017, 0.6132], ["Ga", 0.6709, 0.8323, 0.6119], ["Ga", 0.4986, 0.9985, 0.6138], ["Ga", 0.6639, 0.3268, 0.6156], ["Ga", 0.8377, 0.6685, 0.6148], ["Ga", 0.8388, 0.1676, 0.6153], ["N", 0.1682, 0.6669, 0.5986], ["N", 0.3337, 0.0015, 0.5994], ["N", 0.1719, 0.1729, 0.5981], ["N", 0.3389, 0.5018, 0.6003], ["N", 0.5034, 0.834, 0.5998], ["N", 0.5055, 0.3353, 0.599], ["N", 0.6715, 0.6663, 0.5989], ["N", 0.8367, 0.0026, 0.5989], ["N", 0.6699, 0.1645, 0.6009], ["N", 0.8333, 0.4966, 0.602], ["N", 0.0016, 0.8317, 0.5986], ["N", 0.0026, 0.3335, 0.6002], ["Ga", 0.1665, 0.6665, 0.5566], ["Ga", 0.3332, 0.0001, 0.5568], ["Ga", 0.168, 0.1686, 0.5561], ["Ga", 0.3341, 0.5, 0.5573], ["Ga", 0.5003, 0.8335, 0.5569], ["Ga", 0.5014, 0.334, 0.5567], ["Ga", 0.6676, 0.6664, 0.5567], ["Ga", 0.8334, 0.0011, 0.5565], ["Ga", 0.6675, 0.1667, 0.5577], ["Ga", 0.8331, 0.4992, 0.5581], ["Ga", 0.9998, 0.8321, 0.5564], ["Ga", 0.0002, 0.3331, 0.5574], ["N", 0.0, 0.5, 0.5428], ["N", 0.1667, 0.8333, 0.5428], ["N", 0.0, 0.0, 0.5428], ["N", 0.1667, 0.3333, 0.5428], ["N", 0.3333, 0.6667, 0.5428], ["N", 0.3333, 0.1667, 0.5428], ["N", 0.5, 0.5, 0.5428], ["N", 0.6667, 0.8333, 0.5428], ["N", 0.5, 0.0, 0.5428], ["N", 0.6667, 0.3333, 0.5428], ["N", 0.8333, 0.6667, 0.5428], ["N", 0.8333, 0.1667, 0.5428], ["Ga", 0.0, 0.5, 0.5], ["Ga", 0.1667, 0.8333, 0.5], ["Ga", 0.0, 0.0, 0.5], ["Ga", 0.1667, 0.3333, 0.5], ["Ga", 0.3333, 0.6667, 0.5], ["Ga", 0.3333, 0.1667, 0.5], ["Ga", 0.5, 0.5, 0.5], ["Ga", 0.6667, 0.8333, 0.5], ["Ga", 0.5, 0.0, 0.5], ["Ga", 0.6667, 0.3333, 0.5], ["Ga", 0.8333, 0.6667, 0.5], ["Ga", 0.8333, 0.1667, 0.5], ["N", 0.1667, 0.6667, 0.486], ["N", 0.3333, 1.0, 0.486], ["N", 0.1667, 0.1667, 0.486], ["N", 0.3333, 0.5, 0.486], ["N", 0.5, 0.8333, 0.486], ["N", 0.5, 0.3333, 0.486], ["N", 0.6667, 0.6667, 0.486], ["N", 0.8333, 1.0, 0.486], ["N", 0.6667, 0.1667, 0.486], ["N", 0.8333, 0.5, 0.486], ["N", 0.0, 0.8333, 0.486], ["N", 1.0, 0.3333, 0.486], ["Ga", 0.1667, 0.6667, 0.4432], ["Ga", 0.3333, 1.0, 0.4432], ["Ga", 0.1667, 0.1667, 0.4432], ["Ga", 0.3333, 0.5, 0.4432], ["Ga", 0.5, 0.8333, 0.4432], ["Ga", 0.5, 0.3333, 0.4432], ["Ga", 0.6667, 0.6667, 0.4432], ["Ga", 0.8333, 1.0, 0.4432], ["Ga", 0.6667, 0.1667, 0.4432], ["Ga", 0.8333, 0.5, 0.4432], ["Ga", 0.0, 0.8333, 0.4432], ["Ga", 1.0, 0.3333, 0.4432], ["N", 0.0, 0.5, 0.4292], ["N", 0.1667, 0.8333, 0.4292], ["N", 0.0, 0.0, 0.4292], ["N", 0.1667, 0.3333, 0.4292], ["N", 0.3333, 0.6667, 0.4292], ["N", 0.3333, 0.1667, 0.4292], ["N", 0.5, 0.5, 0.4292], ["N", 0.6667, 0.8333, 0.4292], ["N", 0.5, 0.0, 0.4292], ["N", 0.6667, 0.3333, 0.4292], ["N", 0.8333, 0.6667, 0.4292], ["N", 0.8333, 0.1667, 0.4292], ["Ga", 0.0, 0.5, 0.3864], ["Ga", 0.1667, 0.8333, 0.3864], ["Ga", 0.0, 0.0, 0.3864], ["Ga", 0.1667, 0.3333, 0.3864], ["Ga", 0.3333, 0.6667, 0.3864], ["Ga", 0.3333, 0.1667, 0.3864], ["Ga", 0.5, 0.5, 0.3864], ["Ga", 0.6667, 0.8333, 0.3864], ["Ga", 0.5, 0.0, 0.3864], ["Ga", 0.6667, 0.3333, 0.3864], ["Ga", 0.8333, 0.6667, 0.3864], ["Ga", 0.8333, 0.1667, 0.3864], ["N", 0.1667, 0.6667, 0.3724], ["N", 0.3333, 1.0, 0.3724], ["N", 0.1667, 0.1667, 0.3724], ["N", 0.3333, 0.5, 0.3724], ["N", 0.5, 0.8333, 0.3724], ["N", 0.5, 0.3333, 0.3724], ["N", 0.6667, 0.6667, 0.3724], ["N", 0.8333, 1.0, 0.3724], ["N", 0.6667, 0.1667, 0.3724], ["N", 0.8333, 0.5, 0.3724], ["N", 0.0, 0.8333, 0.3724], ["N", 1.0, 0.3333, 0.3724], ["H", 0.3333, 1.0, 0.3501], ["H", 0.1667, 0.1667, 0.3501], ["H", 0.3333, 0.5, 0.3501], ["H", 0.5, 0.8333, 0.3501], ["H", 0.6667, 0.6667, 0.3501], ["H", 0.6667, 0.1667, 0.3501], ["H", 0.8333, 0.5, 0.3501], ["H", 0.0, 0.8333, 0.3501], ["H", 1.0, 0.3333, 0.3501], ["Ga", 0.999, 0.4967, 0.002], ["Ga", 0.1646, 0.8333, 0.9974], ["Ga", 0.9937, 0.9974, 0.0027], ["Ga", 0.1625, 0.3333, 0.001], ["Ga", 0.3261, 0.6616, 0.9977], ["Ga", 0.3295, 0.1671, 0.999], ["Ga", 0.4994, 0.5061, 0.9977], ["Ga", 0.663, 0.8364, 0.0017], ["Ga", 0.4967, 0.0006, 0.9983], ["Ga", 0.6608, 0.3292, 0.0005], ["Ga", 0.8326, 0.6649, 0.0033], ["Ga", 0.8301, 0.1657, 0.0018], ["N", 0.1644, 0.667, 0.0132], ["N", 0.3306, 0.001, 0.0127], ["N", 0.1642, 0.1664, 0.0144], ["N", 0.3314, 0.4995, 0.0135], ["N", 0.4907, 0.8301, 0.013], ["N", 0.4963, 0.3364, 0.0125], ["N", 0.6656, 0.6685, 0.0142], ["N", 0.83, 1.0, 0.016], ["N", 0.6615, 0.1654, 0.0147], ["N", 0.8302, 0.4953, 0.0148], ["N", 0.0004, 0.8327, 0.0144], ["N", 0.9973, 0.3314, 0.0153], ["Ga", 0.1674, 0.6676, 0.0562], ["Ga", 0.3332, 0.0002, 0.0558], ["Ga", 0.1671, 0.1671, 0.0569], ["Ga", 0.3336, 0.5005, 0.0562], ["Ga", 0.4978, 0.8329, 0.0561], ["Ga", 0.4992, 0.3341, 0.0559], ["Ga", 0.6658, 0.6667, 0.0568], ["Ga", 0.8329, 0.0, 0.0577], ["Ga", 0.6655, 0.1662, 0.0568], ["Ga", 0.8328, 0.4986, 0.0573], ["Ga", 0.0013, 0.8336, 0.057], ["Ga", 0.9998, 0.3328, 0.0574], ["N", 0.0, 0.5, 0.0708], ["N", 0.1667, 0.8333, 0.0708], ["N", 0.0, 0.0, 0.0708], ["N", 0.1667, 0.3333, 0.0708], ["N", 0.3333, 0.6667, 0.0708], ["N", 0.3333, 0.1667, 0.0708], ["N", 0.5, 0.5, 0.0708], ["N", 0.6667, 0.8333, 0.0708], ["N", 0.5, 0.0, 0.0708], ["N", 0.6667, 0.3333, 0.0708], ["N", 0.8333, 0.6667, 0.0708], ["N", 0.8333, 0.1667, 0.0708], ["Ga", 0.0, 0.5, 0.1136], ["Ga", 0.1667, 0.8333, 0.1136], ["Ga", 0.0, 0.0, 0.1136], ["Ga", 0.1667, 0.3333, 0.1136], ["Ga", 0.3333, 0.6667, 0.1136], ["Ga", 0.3333, 0.1667, 0.1136], ["Ga", 0.5, 0.5, 0.1136], ["Ga", 0.6667, 0.8333, 0.1136], ["Ga", 0.5, 0.0, 0.1136], ["Ga", 0.6667, 0.3333, 0.1136], ["Ga", 0.8333, 0.6667, 0.1136], ["Ga", 0.8333, 0.1667, 0.1136], ["N", 0.1667, 0.6667, 0.1276], ["N", 0.3333, 1.0, 0.1276], ["N", 0.1667, 0.1667, 0.1276], ["N", 0.3333, 0.5, 0.1276], ["N", 0.5, 0.8333, 0.1276], ["N", 0.5, 0.3333, 0.1276], ["N", 0.6667, 0.6667, 0.1276], ["N", 0.8333, 1.0, 0.1276], ["N", 0.6667, 0.1667, 0.1276], ["N", 0.8333, 0.5, 0.1276], ["N", 0.0, 0.8333, 0.1276], ["N", 1.0, 0.3333, 0.1276], ["Ga", 0.1667, 0.6667, 0.1704], ["Ga", 0.3333, 1.0, 0.1704], ["Ga", 0.1667, 0.1667, 0.1704], ["Ga", 0.3333, 0.5, 0.1704], ["Ga", 0.5, 0.8333, 0.1704], ["Ga", 0.5, 0.3333, 0.1704], ["Ga", 0.6667, 0.6667, 0.1704], ["Ga", 0.8333, 1.0, 0.1704], ["Ga", 0.6667, 0.1667, 0.1704], ["Ga", 0.8333, 0.5, 0.1704], ["Ga", 0.0, 0.8333, 0.1704], ["Ga", 1.0, 0.3333, 0.1704], ["N", 0.0, 0.5, 0.1844], ["N", 0.1667, 0.8333, 0.1844], ["N", 0.0, 0.0, 0.1844], ["N", 0.1667, 0.3333, 0.1844], ["N", 0.3333, 0.6667, 0.1844], ["N", 0.3333, 0.1667, 0.1844], ["N", 0.5, 0.5, 0.1844], ["N", 0.6667, 0.8333, 0.1844], ["N", 0.5, 0.0, 0.1844], ["N", 0.6667, 0.3333, 0.1844], ["N", 0.8333, 0.6667, 0.1844], ["N", 0.8333, 0.1667, 0.1844], ["Ga", 0.0, 0.5, 0.2272], ["Ga", 0.1667, 0.8333, 0.2272], ["Ga", 0.0, 0.0, 0.2272], ["Ga", 0.1667, 0.3333, 0.2272], ["Ga", 0.3333, 0.6667, 0.2272], ["Ga", 0.3333, 0.1667, 0.2272], ["Ga", 0.5, 0.5, 0.2272], ["Ga", 0.6667, 0.8333, 0.2272], ["Ga", 0.5, 0.0, 0.2272], ["Ga", 0.6667, 0.3333, 0.2272], ["Ga", 0.8333, 0.6667, 0.2272], ["Ga", 0.8333, 0.1667, 0.2272], ["N", 0.1667, 0.6667, 0.2412], ["N", 0.3333, 1.0, 0.2412], ["N", 0.1667, 0.1667, 0.2412], ["N", 0.3333, 0.5, 0.2412], ["N", 0.5, 0.8333, 0.2412], ["N", 0.5, 0.3333, 0.2412], ["N", 0.6667, 0.6667, 0.2412], ["N", 0.8333, 1.0, 0.2412], ["N", 0.6667, 0.1667, 0.2412], ["N", 0.8333, 0.5, 0.2412], ["N", 0.0, 0.8333, 0.2412], ["N", 1.0, 0.3333, 0.2412], ["H", 0.3333, 1.0, 0.2635], ["H", 0.1667, 0.1667, 0.2635], ["H", 0.3333, 0.5, 0.2635], ["H", 0.5, 0.8333, 0.2635], ["H", 0.6667, 0.6667, 0.2635], ["H", 0.6667, 0.1667, 0.2635], ["H", 0.8333, 0.5, 0.2635], ["H", 0.0, 0.8333, 0.2635], ["H", 1.0, 0.3333, 0.2635], ["Ti", 0.1923, 0.1869, 0.6777], ["O", 0.6797, 0.1525, 0.9118], ["Ti", 0.6277, 0.5246, 0.8713], ["O", 0.0502, 0.9751, 0.7522], ["Ti", 0.6964, 0.6388, 0.6794], ["O", 0.0163, 0.1345, 0.6964], ["O", 0.6217, 0.0988, 0.8154], ["La", 0.2858, 0.6649, 0.7632], ["O", 0.6685, 0.8625, 0.9622], ["O", 0.9195, 0.1709, 0.7426], ["O", 0.6973, 0.9413, 0.801], ["O", 0.7634, 0.8631, 0.7471], ["Ti", 0.5587, 0.7856, 0.8757], ["Ti", 0.8365, 0.1744, 0.8911], ["Ti", 0.5549, 0.9776, 0.7828], ["Ti", 0.0512, 0.8414, 0.7931], ["Ti", 0.0282, 0.3357, 0.761], ["O", 0.7166, 0.8446, 0.8531], ["Ti", 0.7243, 0.0273, 0.8376], ["O", 0.5724, 0.5154, 0.763], ["O", 0.2296, 0.8537, 0.704], ["O", 0.1997, 0.3958, 0.8527], ["O", 0.8105, 0.1503, 0.9625], ["O", 0.8506, 0.6827, 0.6551], ["O", 0.4345, 0.6041, 0.7926], ["O", 0.1943, 0.1483, 0.8532], ["O", 0.8927, 0.8609, 0.696], ["O", 0.5672, 0.9501, 0.8638], ["O", 0.8207, 0.5179, 0.9098], ["O", 0.0283, 0.0216, 0.6492], ["O", 0.9927, 0.0025, 0.9624], ["O", 0.4999, 0.7859, 0.9148], ["Ti", 0.5784, 0.1234, 0.6829], ["O", 0.9028, 0.1072, 0.8578], ["Ti", 0.2417, 0.3007, 0.8829], ["O", 0.5175, 0.8284, 0.7541], ["O", 0.2951, 0.6159, 0.9575], ["O", 0.9941, 0.4844, 0.7557], ["Ti", 0.8609, 0.9754, 0.6687], ["O", 0.8381, 0.6461, 0.9631], ["La", 0.6395, 0.3442, 0.753], ["O", 0.0359, 0.5016, 0.6539], ["O", 0.5946, 0.6331, 0.8991], ["Ti", 0.138, 0.1582, 0.9469], ["O", 0.0459, 0.3859, 0.7052], ["O", 0.2191, 0.4109, 0.7577], ["O", 0.9763, 0.4913, 0.8519], ["O", 0.1977, 0.5501, 0.8126], ["O", 0.3199, 0.6671, 0.6529], ["O", 0.9813, 0.2941, 0.7996], ["Ti", 0.3046, 0.1732, 0.822], ["Ti", 0.8318, 0.4907, 0.9471], ["O", 0.1389, 0.3142, 0.9606], ["Ti", 0.9281, 0.9922, 0.7309], ["O", 0.2719, 0.645, 0.7049], ["O", 0.394, 0.2565, 0.7609], ["O", 0.339, 0.2127, 0.6509], ["La", 0.9667, 0.931, 0.8627], ["Ti", 0.4259, 0.6095, 0.9318], ["O", 0.5129, 0.5539, 0.9583], ["O", 0.3072, 0.1737, 0.9582], ["O", 0.3386, 0.3515, 0.8099], ["O", 0.3397, 0.3172, 0.6991], ["Ti", 0.3375, 0.8098, 0.682], ["La", 0.318, 0.8693, 0.8454], ["O", 0.6135, 0.2746, 0.6552], ["O", 0.8813, 0.6757, 0.7712], ["O", 0.4709, 0.9831, 0.6535], ["Ti", 0.6365, 0.2582, 0.8359], ["O", 0.1032, 0.775, 0.8733], ["Ti", 0.1693, 0.5006, 0.6749], ["O", 0.5407, 0.5528, 0.8408], ["Ti", 0.9855, 0.6452, 0.7455], ["La", 0.7908, 0.7921, 0.9322], ["O", 0.7105, 0.8312, 0.6512], ["Ti", 0.6173, 0.849, 0.7204], ["Ti", 0.1557, 0.8282, 0.9183], ["O", 0.9271, 0.8708, 0.8136], ["O", 0.3851, 0.8613, 0.7971], ["Ti", 0.3657, 0.5364, 0.8286], ["O", 0.1486, 0.7845, 0.7592], ["O", 0.1584, 0.817, 0.6527], ["O", 0.8461, 0.1477, 0.6564], ["O", 0.5163, 0.0208, 0.9583], ["O", 0.5366, 0.1001, 0.7591], ["O", 0.1696, 0.8315, 0.9577], ["O", 0.1049, 0.7641, 0.8181], ["Ti", 0.953, 0.6039, 0.8767], ["O", 0.1228, 0.1621, 0.9077], ["O", 0.6481, 0.4785, 0.7004], ["Ti", 0.0598, 0.4096, 0.8315], ["O", 0.7382, 0.2301, 0.7056], ["O", 0.3157, 0.9703, 0.9033], ["O", 0.4339, 0.141, 0.8391], ["O", 0.479, 0.1823, 0.7031], ["O", 0.7668, 0.0018, 0.7023], ["O", 0.7924, 0.0012, 0.9103], ["Ti", 0.8957, 0.2195, 0.6987], ["Ti", 0.115, 0.4783, 0.9297], ["O", 0.6654, 0.345, 0.9595], ["O", 0.8191, 0.6508, 0.8638], ["O", 0.9849, 0.3327, 0.908], ["O", 0.6745, 0.3629, 0.8049], ["O", 0.169, 0.0272, 0.6953], ["O", 0.5043, 0.9278, 0.7024], ["O", 0.1799, 0.3499, 0.6553], ["O", 0.3978, 0.6844, 0.8541], ["O", 0.965, 0.6756, 0.7079], ["O", 0.5908, 0.6962, 0.702], ["La", 0.2922, 0.0307, 0.7408], ["O", 0.1018, 0.6208, 0.9128], ["Ti", 0.061, 0.8331, 0.6836], ["Ti", 0.4948, 0.3391, 0.6784], ["Ti", 0.389, 0.4113, 0.7707], ["O", 0.551, 0.5081, 0.6535], ["O", 0.2187, 0.0261, 0.7982], ["O", 0.6308, 0.3609, 0.869], ["Ti", 0.6732, 0.021, 0.9417], ["La", 0.7005, 0.7288, 0.7932], ["O", 0.9835, 0.4745, 0.9612], ["La", 0.489, 0.1857, 0.9189], ["O", 0.0077, 0.8586, 0.9129], ["O", 0.2712, 0.4734, 0.9108], ["O", 0.4117, 0.3455, 0.891], ["O", 0.7701, 0.2204, 0.8565]]}, "definitions": "The barrier for holes is the channel's valence edge less the insulator's, and that for electrons is the insulator's conduction edge less the channel's. By our own rule, the glass's valence edge passes over one filled level for every 20 anions, which in oxides usually puts it 0.2 to 0.7 eV under the highest, and with nitrogen can put it further. Its conduction edge passes over up to as many empty levels that are spread over fewer than ten atoms.", "run_times": ["r²SCAN and HSE06 on the channel's crystal (4 atoms): 11 s on 16 vCPUs (Intel Xeon).", "melt, quench and vibrations of the glass with PET-MAD, 6 runs (116 atoms): 938 to 2,749 s each on 4 vCPUs (AMD EPYC, Intel Xeon).", "r²SCAN relaxation of the glass in the DFT code, 6 runs (116 atoms): 180 to 1,814 s each on 16 vCPUs (AMD EPYC, Intel Xeon).", "levels of the glass in the DFT code, once with HSE06 and twice with dielectric-dependent PBE0, 6 runs (116 atoms): 400 to 1,444 s each on 16 vCPUs (AMD EPYC, Intel Xeon).", "melt and quench of the insulator on the channel with PET-MAD, 10 runs (293 atoms): 932 to 1,775 s each on 16 vCPUs (AMD EPYC).", "r²SCAN relaxation of the stack in the DFT code, 10 runs (383 atoms): 616 to 1,020 s each on 16 vCPUs (AMD EPYC, Intel Xeon)."]}